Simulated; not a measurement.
{"formula": "KInCr2O8", "space_group": "R-3", "property": "orbital make-up of the electronic states", "method": {"name": "r²SCAN, with Löwdin's projections of the states", "program": "our DFT code", "known_error": "In our tests on 61 crystals, our DFT code and VASP agreed within 0.05 eV on a centre and 1 point on a share nine times in ten, but another choice of orbitals often changes a share by 10 to 60% of itself, and typically moves a centre by 0.1 eV, or by 0.3 for an early metal's d and 0.7 for a metal's p."}, "notes": ["Our DFT code projects the states on free atoms' orbitals, made orthogonal by Löwdin's method, and our own script averages over energy, so counts and shares are approximate.", "A shell's centre is the mean energy of the middle 80% of its filled states, over all its element's atoms, and its marks are the means around their 10% and 90% points. Its count includes its share of the bonds, so a formally empty shell has one too.", "What a shell has below the lowest energy that is counted, as in the 2s bands of N, O and F, is left out, so its count can be short.", "Energies are from the valence-band top, and states are counted down to −12 eV, or −17 for K 3p and In 5s. A shell may have gaps between its marks, so its centre is a mean and needn't be a level. Weight in a distant band can pull a mark far out, and the centre too.", "The shares of the highest filled and the lowest empty state are means over any states that are degenerate with them. Those within 0.3 eV can differ, since a flatter band nearby can outweigh that state.", "The rest of the states lies in shells that aren't named, such as most elements' outer s, or in no orbital, as between the atoms. Most metals' empty p shells aren't projected on, so their neighbours' counts and shares take in part of that weight.", "These states are calculated without spin–orbit coupling, which would split In 5p.", "The remaining notes are on the crystal's structure and ground state.", "In a chromate or an alkali metal's vanadate, the gap in r²SCAN can be too wide, as four were by 15 to 23% in our tests."], "values": {"filled_shells": {"K 3p": {"electrons_per_atom": 6.0, "centre_eV": -10.7, "lower_mark_eV": -10.7, "upper_mark_eV": -10.7}, "In 5s": {"electrons_per_atom": 0.5, "centre_eV": -5.14, "lower_mark_eV": -5.4, "upper_mark_eV": -2.8}, "In 5p": {"electrons_per_atom": 0.6, "centre_eV": -3.61, "lower_mark_eV": -4.2, "upper_mark_eV": -1.3}, "Cr 3d": {"electrons_per_atom": 3.9, "centre_eV": -3.36, "lower_mark_eV": -4.3, "upper_mark_eV": -2.4}, "O 2p": {"electrons_per_atom": 4.7, "centre_eV": -1.8, "lower_mark_eV": -3.9, "upper_mark_eV": -0.2}}, "shares_within_0.3_eV_of_the_valence_band_top_percent": {"O 2p": 98, "Cr 3d": 1, "the rest": 1}, "shares_within_0.3_eV_of_the_conduction_band_bottom_percent": {"Cr 3d": 54, "O 2p": 33, "In 5s": 6, "In 5p": 1, "the rest": 6}, "shares_of_the_highest_filled_state_percent": {"O 2p": 98, "Cr 3d": 1, "the rest": 1}, "shares_of_the_lowest_empty_state_percent": {"Cr 3d": 55, "O 2p": 29, "In 5s": 8, "In 5p": 3, "the rest": 6}}, "structure": {"cell": {"a": 5.174, "c": 22.244}, "sites": [["K", "3a", 0, 0, 0], ["In", "3b", 0, 0, 0.5], ["Cr", "6c", 0, 0, 0.2467], ["O", "6c", 0, 0, 0.3185], ["O", "18f", 0.0202, 0.3728, 0.89]], "relaxed_in": "r²SCAN", "starting_structure": "a calculated one from the Alexandria database"}, "ground_state": {"method": "r²SCAN", "program": "our DFT code", "energy_above_hull_meV_per_atom": 0, "magnetic_order": "none"}, "notes_on_the_results": {"notes": ["The highest energy at which K 3p holds most of the states is −10.66 eV, and the next band begins 5.25 eV above that."]}, "run_times": {"this_property": ["Our DFT code, r²SCAN single point with density of states (12 atoms, 6×6×6 k-mesh, 13×13×13 k-mesh for the density of states): 35 s on 16 vCPUs (Intel Xeon)."]}}